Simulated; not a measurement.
{"formula": "CaMo6S8", "space_group": "R-3", "property": "pair of antisites", "of": {"defect": "Ca and Mo on each other's sites", "ends_as": "another defect, in which an exchanged atom lies far from the site that it was given", "charge": 0}, "method": {"name": "r²SCAN supercell, relaxed in a fixed cell", "program": "dft", "known_error": "It wasn't checked against measurement; in our tests larger cells changed it by up to 0.52 eV, and may change it by more where the two atoms aren't neighbours or leave their sites."}, "notes": ["Two nearby atoms of unlike elements, from among Ca and Mo, were exchanged in a supercell of 60 atoms that repeats every 11.3 Å, and all atoms were relaxed in the fixed cell."], "values": {"energy_to_exchange_two_nearby_atoms_eV": 4.16}, "structure": {"cell": {"a": 9.242, "c": 11.374}, "sites": [["Ca", "3a", 0, 0, 0], ["Mo", "18f", 0.0158, 0.1728, 0.4024], ["S", "6c", 0, 0, 0.2396], ["S", "18f", 0.0068, 0.3777, 0.251]], "relaxed_in": "r²SCAN", "starting_structure": "a calculated one from the Materials Project"}, "ground_state": {"method": "r²SCAN", "program": "dft", "energy_above_hull_meV_per_atom": 0, "magnetic_order": "none"}, "notes_on_the_results": {"notes": ["The cheapest pair is Ca–Mo (4.24 Å), whose exchange takes 4.16 eV.", "The exchanged Mo ends 2.2 Å from the site that it was given, so the energy is that of what the swap turns into, and not of a plain pair of antisites. The distances that shorten by 0.4 Å or more, to under 3.6 Å, are 1 Mo–Mo from 4.24 to 2.66 Å, 1 Mo–S from 4.49 to 2.34 Å, 2 Mo–S from 3.10 to 2.47 Å, 1 Mo–S from 3.10 to 2.60 Å, 1 Mo–Mo from 5.01 to 3.21 Å, 1 Mo–Mo from 4.83 to 3.25 Å and 2 more, which may include new bonds. In all, 1 Mo and 1 Ca move by 0.9 to 2.2 Å.", "The exchanged atoms' moments: Mo +0.8 μB, against +0.0 on its own site. Each is counted in a sphere whose size follows the atom's shortest bond, so part of a change can come from that. It has a moment of 1.02 μB.", "A learned potential (PET-OMat) finds that Ca–Mo (4.24 Å) goes back, so DFT started that pair from the undistorted crystal. Also relaxed: Ca–Mo (4.83 Å) from a pushed guess, 0.14 eV higher; Ca–Mo (4.83 Å) from its first guess, 0.18 eV higher; Ca–Mo (5.01 Å) from its first guess, 0.25 eV higher; Ca–Mo (5.48 Å) from its first guess, 0.53 eV higher; Ca–Mo (5.01 Å) from a pushed guess, 0.53 eV higher; Ca–Mo (5.48 Å) from a pushed guess, 0.58 eV higher. Part of that comparison is only on the relaxation's coarser k-points.", "The remaining notes are on the crystal's structure and ground state.", "The ground state's Fermi level lies about 0.3 eV below a gap of about 1.3 eV, with 2 holes between them for every 15 atoms."]}, "run_times": {"this_property": ["The learned potential PET-OMat, relaxations of a supercell with an antisite pair, 2 runs (60 atoms, 2 defect positions): 52 s to 2.4 min each on 16 vCPUs.", "r²SCAN relaxation in a fixed cell, 16 runs (60 atoms, 3×3×3 k-mesh): from 82 s (6 steps) to 4.5 min (18 steps) on 16 vCPUs (AMD EPYC), summing to 44 min.", "r²SCAN single point, 11 runs: from 12 s (15 atoms, 500 k-points) to 8.9 min (60 atoms, 5×5×5 k-mesh, spin-polarised) on 16 vCPUs (AMD EPYC), summing to 41 min.", "r²SCAN single point (15 atoms, 108 k-points): 13 s on 4 vCPUs (AMD EPYC).", "Together these used 24 vCPU-hours.", "Its runs, timed or not, include those on the perfect crystal."]}}